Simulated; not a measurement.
{"formula": "Ba2NiMoO6", "space_group": "Fm-3m", "property": "surface energy and band edges", "of": {"face": "(1 0 0)", "terminations": ["NiMoO4, with O at 1.93 Å beneath it as cut", "O, with 2 Ba at 0.09 Å beneath it as cut"]}, "method": {"name": "r²SCAN+U (U = 2.4 eV on Ni and 2.7 eV on Mo) on a slab, with HSE06 for the band edges that are marked so", "program": "dft", "known_error": "Magnets with a gap are untested, and on ten faces of other crystals ionisation energies were on average 0.8 eV too low in r²SCAN and 0.4 eV off in HSE06, and up to 1.7 and 1.1 too low. No slab in those tests had a U."}, "notes": ["The slab was started in the crystal's magnetic order, and no other was tried at the face.", "The band edges are the crystal's own, and leave out the face's states in the gap, which either side may hold.", "The moments are sizes, for each element's outermost atoms, however deep those lie. Each is within a sphere whose radius is about 0.4 of its atom's shortest bond, so a change in that bond at the face changes the value by that alone.", "The cut breaks 24.6 Ba–O (2.85 Å), 3.1 Mo–O (1.93 Å) and 3.1 Ni–O (2.11 Å) bonds per nm², for the two new faces together.", "The slab's two sides differ, so its energy and stress are their means, and any pair of numbers is in the order of the terminations.", "With a U, the d or f electrons at a face may have several states, and no other was sought.", "The slab is bare and stoichiometric. A learned potential (PET-OMat) chose its cut and starting positions, from which r²SCAN+U relaxed it, with its middle held. A reconstruction may have been missed.", "The remaining notes are on the crystal's structure and ground state.", "In our tests on oxides of divalent Mn or Ni, the gap in r²SCAN with a U was mostly too narrow, by up to 1.8 eV.", "r²SCAN+U can choose the wrong magnetic order, or give one to a crystal that really has none."], "structure": {"cell": {"a": 8.068}, "sites": [["Ba", "8c", 0.25, 0.25, 0.25], ["Ni", "4a", 0, 0, 0], ["Mo", "4b", 0.5, 0.5, 0.5], ["O", "24e", 0.2613, 0, 0]], "relaxed_in": "r²SCAN+U (U = 2.4 eV on Ni and 2.7 eV on Mo)", "starting_structure": "a measured one from the Crystallography Open Database", "slab": {"atoms": 100, "thickness_A": 20.2, "surface_cell": {"a": 5.7, "b": 11.41, "gamma": 90.0}}}, "values": {"mean_surface_energy_J_per_m2": 1.18, "ionisation_energy_eV": [6.94, 4.17], "electron_affinity_eV": [4.18, 1.41], "ionisation_energy_hse06_eV": [7.62, 4.81], "electron_affinity_hse06_eV": [3.97, 1.16], "filled_surface_states_above_valence_top_eV": 1.11, "mean_tensile_surface_stress_averaged_over_directions_N_per_m": 2.0, "outer_atoms_move_out_from_slab_middle_A": [{"O": -0.01, "Ni": -0.06, "Mo": -0.18}, {"O": 0.02}], "moment_within_spheres_of_topmost_atoms_μB": [{"Ni": 1.71}, {"Ni": 1.68}], "their_moment_within_spheres_in_the_crystal_μB": [{"Ni": 1.72}, {"Ni": 1.72}]}, "ground_state": {"method": "r²SCAN+U", "program": "dft", "energy_above_hull_meV_per_atom": 0, "magnetic_order": "antiferromagnetic"}, "notes_on_the_results": {"notes": ["Another cut of this face gives 1.23 J/m²."]}, "run_times": {"this_property": ["The learned potential PET-OMat, first guess at the structure, which DFT may not use (20 atoms): 9 s on 4 vCPUs (Intel Xeon).", "The learned potential PET-OMat, screening and relaxations of candidate slabs, 4 runs: from 59 s (at most 96 atoms, 1 face) to 5.0 min (at most 200 atoms, 2 faces) on 16 vCPUs (AMD EPYC), summing to 9.2 min.", "r²SCAN+U relaxation in a fixed cell (80 atoms, 4 k-points, spin-polarised, cell with vacuum, 8 steps): 7 s on one H100 GPU.", "r²SCAN+U relaxation in a fixed cell, 7 runs (spin-polarised, cell with vacuum): from 35 s (60 atoms, 6 k-points, 4 steps) to 5.7 min (120 atoms, 6 k-points, 7 steps) on 16 vCPUs, summing to 17 min.", "r²SCAN+U single point, 7 runs (spin-polarised): from 42 s (20 atoms, 48 k-points) to 5.7 min (80 atoms, 9 k-points, cell with vacuum) on 4 vCPUs, summing to 17 min.", "r²SCAN+U single point, 9 runs (spin-polarised, cell with vacuum): from 19 s (60 atoms, 6 k-points) to 5.4 min (120 atoms, 9 k-points) on 16 vCPUs, summing to 13 min.", "r²SCAN+U single point with band energies, 4 runs (spin-polarised, cell with vacuum): from 3.5 min (120 atoms, 12 k-points, bands at 18 k-points) to 11 min (100 atoms, 8 k-points, bands at 18 k-points) on 16 vCPUs, summing to 26 min.", "r²SCAN+U single point with band energies (20 atoms, 32 k-points, bands at 1 k-point, spin-polarised): 23 s on 4 vCPUs (Intel Xeon).", "HSE06 single point (20 atoms, 32 k-points, spin-polarised): 27 s on 16 vCPUs (AMD EPYC).", "HSE06 single point, 4 runs (spin-polarised, cell with vacuum): from 3.7 min (60 atoms, 6 k-points) to 8.5 min (80 atoms, 4 k-points) on 16 vCPUs, summing to 25 min.", "Together these used 25 vCPU-hours and 7 s of an H100.", "These runs were for 4 cuts of its faces together."]}}